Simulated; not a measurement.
{"formula": "WCrIr2", "space_group": "I4/mmm", "property": "optical response and colour of a metal", "method": {"name": "r²SCAN", "program": "dft", "known_error": "In our tests on 21 metals, its reflectance near 633 nm missed the measured one by 4 percentage points in the median, but by 19 to 28 in copper, TiN and AuAl₂, and in an earlier test by 38 in VN."}, "notes": ["The spectrum is that of independent particles, without local fields or spin–orbit coupling. The free electrons' damping isn't calculated, but taken as 0.1 eV. The transitions between bands are smeared by 0.1 eV, and their lifetimes, which would smooth peaks and dips, are left out.", "A reflectance is a flat surface's at normal incidence, and the colour is that of its mirror reflection in daylight. They and ε are means over polarisations. The film is free-standing and has that mean ε, and the sunlight is AM1.5G. The sphere is far smaller than the wavelength, and a value for a range is a mean over photon energy. The dip is the lowest clear local minimum from 390 to 750 nm, and its place is only rough.", "These are the figures of the magnetic order that is given, and can change much with that order. The plasma energy and colour can be far off if the moments are false.", "The lowest plasmon is taken as the first energy at which ε₁ rises through zero with an ε₂ under 2, or under 5 if that zero is sharp.", "The remaining notes are on the crystal's structure and ground state.", "r²SCAN puts the magnetic metals Cr, Fe and Co too low in energy beside many of their compounds, so one that has been made can seem unstable, most of all where that element is among its competing phases.", "r²SCAN can give a metal moments that are too large, or that the real one lacks, and can choose the wrong order."], "structure": {"cell": {"a": 3.87, "c": 7.573}, "sites": [["W", "2a", 0, 0, 0], ["Cr", "2b", 0, 0, 0.5], ["Ir", "4d", 0, 0.5, 0.25]], "relaxed_in": "r²SCAN", "starting_structure": "a calculated one from the Alexandria database"}, "values": {"unscreened_plasma_energy_of_free_electrons_eV": 5.28, "least_unscreened_plasma_energy_over_polarisations_eV": 4.75, "polarisation_of_plasmon_and_onset": "across c", "lowest_plasmon_eV": null, "interband_onset_eV": null, "reflectance_percent": {"450 nm": 59, "550 nm": 58, "633 nm": 58, "650 nm": 58}, "permittivity_at_633_nm": {"ε1": 7.7, "ε2": 32}, "dip_in_reflectance": {"wavelength_nm": 610, "reflectance_percent": 57}, "interband_ε2": {"0.5 eV": 76, "0.75 eV": 37, "1 eV": 31, "1.25 eV": 37, "1.5 eV": 36, "2 eV": 31, "3 eV": 31, "5 eV": 13}, "colour_CIELAB": {"L*": 81, "a*": 0, "b*": -1, "C*": 1}, "sunlight_absorbed_by_an_opaque_piece_percent": 38, "daylight_through_a_10_nm_film_percent": 13, "width_of_hyperbolic_range_eV": 0.0, "absorption_of_a_small_sphere_in_water_um2_per_um3": {"400 to 700 nm": 7.6, "700 to 1350 nm": 3.8}, "mean_interband_ε2_from_800_to_2500_nm": 39}, "ground_state": {"method": "r²SCAN", "program": "dft", "energy_above_hull_meV_per_atom": 34, "magnetic_order": "antiferromagnetic"}, "notes_on_the_results": {"notes": ["The free electrons' plasma energy is 5.28 eV (5.5 across c and 4.8 along c). The plasmon is given for light polarised across c, where the crystal conducts best. That polarisation's ε₁ first rises through zero at 0.92 eV, but with an ε₂ of 37 that is too damped to count as a plasmon. That polarisation has no plasmon up to 24 eV.", "For light polarised across c, the ε₂ of the transitions between bands is already over 1 at 0.3 eV, the lowest energy that is looked at, so no onset is given.", "At 633 nm, depending on the polarisation, it reflects 60% across c and 53% along c, a contrast of 7 points.", "The absorption of a small sphere of it in water has no strong, clear peak between 0.5 and 5 eV, but rises to 37 μm² per μm³ by 5 eV. The sphere's plasmon needs ε₁ near −3.5 and a small ε₂.", "From 0.92 eV to 1.18 eV, ε₁ is negative for one polarisation and positive for another. But to count as hyperbolic it has to be larger in size than ε₂ in both, and no such range is 0.05 eV wide. Within that stretch it comes nearest at 1.07 eV, where ε is 11 + 36i across c and −8.6 + 28i along c."]}, "run_times": {"this_property": ["r²SCAN single point with independent-particle optics (8 atoms, 810 k-points, 405-point k-mesh for the optics, 141 bands, k·p interpolation between the k-points, spin-polarised): 4.4 min on 4 vCPUs (AMD EPYC)."]}}